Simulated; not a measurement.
{"formula": "Hf4GeAs7", "space_group": "Pm", "property": "electric field gradients and quadrupole couplings", "method": {"name": "r²SCAN", "program": "dft", "known_error": "In our tests on 74 crystals, 83 quadrupole couplings of various elements lay typically 10% from the measured ones, and within 25% four times in five, though small ones can be far off."}, "notes": ["The gradients are for atoms at rest. Vzz is the tensor's principal value of largest size. A coupling is the size of eQVzz/h, for the isotope's tabulated quadrupole moment Q (Stone, IAEA, INDC(NDS)-0833, 2021). A site's number counts its element's sites in the structure's order.", "Spin–orbit coupling is left out, which can move the gradients at and beside Hf. In our tests it moved some heavy elements' by next to nothing, and Bi's in Bi₂Se₃ by over half."], "caution": "Some of these results are doubtful; see the notes after them.", "values": {"sites": {"Hf1": {"Vzz_1e21_V_per_m2": -5.47, "asymmetry": 0.02, "isotope": "177Hf", "quadrupole_coupling_size_MHz": 445, "highest_NQR_line_MHz": 95.4}, "Hf2": {"Vzz_1e21_V_per_m2": -9.71, "asymmetry": 0.23, "isotope": "177Hf", "quadrupole_coupling_size_MHz": 791, "highest_NQR_line_MHz": 169}, "Hf3": {"Vzz_1e21_V_per_m2": -4.56, "asymmetry": 0.65, "isotope": "177Hf", "quadrupole_coupling_size_MHz": 372, "highest_NQR_line_MHz": 76.1}, "Hf4": {"Vzz_1e21_V_per_m2": 5.58, "asymmetry": 0.52, "isotope": "177Hf", "quadrupole_coupling_size_MHz": 455, "highest_NQR_line_MHz": 94.6}, "Ge": {"Vzz_1e21_V_per_m2": -20.4, "asymmetry": 0.02, "isotope": "73Ge", "quadrupole_coupling_size_MHz": 96.6, "highest_NQR_line_MHz": 16.1}, "As1": {"Vzz_1e21_V_per_m2": 5.69, "asymmetry": 0.74, "Vzz_axis": "at 48° to its shortest bond (to Hf)", "isotope": "75As", "quadrupole_coupling_size_MHz": 42.8, "highest_NQR_line_MHz": 23.2}, "As2": {"Vzz_1e21_V_per_m2": 6.75, "asymmetry": 0.48, "Vzz_axis": "at 47° to its shortest bond (to Hf)", "isotope": "75As", "quadrupole_coupling_size_MHz": 50.7, "highest_NQR_line_MHz": 26.3}, "As3": {"Vzz_1e21_V_per_m2": -23.1, "asymmetry": 0.04, "Vzz_axis": "at 88° to its shortest bond (to As)", "isotope": "75As", "quadrupole_coupling_size_MHz": 174, "highest_NQR_line_MHz": 87.0}, "As4": {"Vzz_1e21_V_per_m2": -16.1, "asymmetry": 0.13, "Vzz_axis": "at 90° to its shortest bond (to Ge)", "isotope": "75As", "quadrupole_coupling_size_MHz": 121, "highest_NQR_line_MHz": 60.7}, "As5": {"Vzz_1e21_V_per_m2": 6.33, "asymmetry": 0.51, "Vzz_axis": "at 51° to its shortest bond (to Hf)", "isotope": "75As", "quadrupole_coupling_size_MHz": 47.6, "highest_NQR_line_MHz": 24.8}, "As6": {"Vzz_1e21_V_per_m2": -23.0, "asymmetry": 0.03, "Vzz_axis": "at 88° to its shortest bond (to As)", "isotope": "75As", "quadrupole_coupling_size_MHz": 173, "highest_NQR_line_MHz": 86.4}, "As7": {"Vzz_1e21_V_per_m2": 6.84, "asymmetry": 0.88, "Vzz_axis": "at 41° to its shortest bond (to Ge)", "isotope": "75As", "quadrupole_coupling_size_MHz": 51.4, "highest_NQR_line_MHz": 28.8}}}, "structure": {"cell": {"a": 6.76, "b": 3.67, "c": 9.04, "beta": 90}, "sites": [["Hf", "1a", 0, 0, 0], ["Hf", "1a", 0.4949, 0, 0.819], ["Hf", "1b", 0.0417, 0.5, 0.4949], ["Hf", "1b", 0.5423, 0.5, 0.3244], ["Ge", "1a", 0.3966, 0, 0.1151], ["As", "1a", 0.3516, 0, 0.5118], ["As", "1a", 0.8521, 0, 0.3081], ["As", "1a", 0.8907, 0, 0.7024], ["As", "1b", 0.1604, 0.5, 0.1994], ["As", "1b", 0.1845, 0.5, 0.8082], ["As", "1b", 0.6506, 0.5, 0.6172], ["As", "1b", 0.6786, 0.5, 0.0114]], "relaxed_in": "r²SCAN", "starting_structure": "a guess, made by putting other elements into another crystal's structure, and relaxing or resizing it with learned potentials"}, "ground_state": {"method": "r²SCAN", "program": "dft", "energy_above_hull_meV_per_atom": 5, "magnetic_order": "none"}, "notes_on_the_results": {"notes": ["By Löwdin's projections, As3's p orbital along the axis of Vzz holds 1.36 electrons, and the two across it 1.02 each on average; As4's p orbital along the axis of Vzz holds 1.34 electrons, and the two across it 1.08 each on average; As6's p orbital along the axis of Vzz holds 1.36 electrons, and the two across it 1.02 each on average. These counts move charge from anions to cations, so they compare only between sites with like neighbours, and to about 0.03 electron. In our tests such counts followed large changes of a gradient, but not always those of about 10%.", "At Hf1, Hf2, Hf3, Hf4 and Ge, a coarser mesh of k-points may change the gradient by up to a quarter, or by 0.04 × 10²¹ V/m² where it is small.", "Where the asymmetry is near 1, Vzz's sign and axis say little."]}, "run_times": {"this_property": ["r²SCAN single point with electric field gradients, 2 runs (12 atoms): 23 s (396 k-points) and 65 s (840 k-points) on 16 vCPUs (AMD EPYC).", "r²SCAN single point (12 atoms, 396 k-points): 47 s on 16 vCPUs (AMD EPYC).", "Together these used 36 vCPU-minutes."]}}